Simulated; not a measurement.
{"formula": "CeO(SeO4)", "space_group": "C2/c", "property": "elastic stiffness", "method": {"name": "r²SCAN, from the stresses under strains of about 1% with the atoms relaxed, at 0 K", "program": "dft", "known_error": "In our tests of r²SCAN on semiconductors and insulators without moments, the bulk modulus was typically 6% from the measured one (167 crystals), and the shear modulus 4%, mostly too high (57)."}, "notes": ["The constants are the independent ones, in Voigt's notation, with x along a and y in the plane of a and b.", "The first three moduli are a polycrystal's, as Hill's means of Reuss's and Voigt's bounds, and they give the sound speeds and the Debye temperature. The hydrostatic bulk modulus is a single crystal's, in the limit of zero pressure. The minimum conductivity is Cahill's estimate of what vibrations alone would carry in the same solid fully disordered, at high temperature, and isn't the crystal's.", "An elastically stable crystal can still have unstable vibrations.", "The remaining notes are on the crystal's structure and ground state.", "The gap in r²SCAN is typically 20 to 30% too narrow, by our tests."], "caution": "Some of these results are doubtful; see the notes after them.", "structure": {"cell": {"a": 8.484, "b": 8.064, "c": 8.107, "beta": 119.42}, "sites": [["Ce", "4a", 0, 0, 0], ["Se", "4e", 0, 0.3952, 0.25], ["O", "4e", 0, 0.9465, 0.25], ["O", "8f", -0.0118, 0.279, 0.077], ["O", "8f", 0.1805, 0.5118, 0.3334]], "relaxed_in": "r²SCAN", "starting_structure": "a calculated one from the Alexandria database"}, "values": {"bulk_modulus_GPa": 28.6, "shear_modulus_GPa": 20.7, "young_modulus_GPa": 49.9, "poisson_ratio": 0.21, "elastically_stable": true, "elastic_constants_GPa": {"C11": 128, "C12": 11.7, "C13": 59.7, "C22": 10.7, "C23": 8.5, "C33": 120, "C44": 13.1, "C55": 58.0, "C66": 13.9, "C15": 29.0, "C25": 2.3, "C35": -31.2, "C46": -0.7}, "density_g_per_cm3": 4.11, "hydrostatic_bulk_modulus_GPa": 10.6, "bulk_modulus_bounds_GPa": [10.6, 46.5], "shear_modulus_bounds_GPa": [12.4, 28.9], "universal_anisotropy_index": 10, "bulk_over_shear_modulus": 1.38, "young_moduli_along_x_y_z_GPa": [57.2, 9.5, 52.6], "linear_compressibilities_along_x_y_z_per_TPa": [-0.9, 93.8, 1.49], "longitudinal_sound_speed_km_per_s": 3.69, "transverse_sound_speed_km_per_s": 2.24, "mean_sound_speed_km_per_s": 2.48, "debye_temperature_K": 285, "minimum_lattice_thermal_conductivity_W_per_m_K": 0.68}, "ground_state": {"method": "r²SCAN", "program": "dft", "energy_above_hull_meV_per_atom": 39, "magnetic_order": "none"}, "notes_on_the_results": {"notes": ["The crystal is so anisotropic that its polycrystal's moduli are only a rough guide.", "The remaining notes are on the crystal's structure and ground state.", "Learned potentials relaxed some other structures of this formula and put them higher, and DFT didn't calculate them, so one may still be lower."]}, "run_times": {"this_property": ["r²SCAN relaxation in a fixed cell for the elastic constants, 5 runs (14 atoms, 75 k-points): from 18 s (2 steps) to 77 s (7 steps) on 4 vCPUs, summing to 4.1 min.", "r²SCAN relaxation in a fixed cell for the elastic constants (14 atoms, 75 k-points, 5 steps): 11 s on 16 vCPUs (Intel Xeon).", "r²SCAN relaxation in a fixed cell for the elastic constants, 3 runs (14 atoms, 75 k-points): from 4 s (5 steps) to 4 s (7 steps) on one H100 GPU, summing to 12 s.", "Together these used 19 vCPU-minutes and 12 s of an H100."]}}